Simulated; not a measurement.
{"formula": "Ti4MnRh3", "space_group": "P4/mmm", "property": "relaxed structure and formation energy", "method": {"name": "r²SCAN", "program": "dft", "known_error": "On alloys and other crystals with few anions or none in our tests, it missed measured formation enthalpies by 0.05 eV per atom and volumes by 1.5% on average. Its competing phases and elements may have used any of our builds. Put on one zero, their energies agreed within 0.13 meV per atom in nine of ten, but about one magnetic run in fifty ended in another state."}, "notes": ["A learned potential took the relaxation's first steps, and DFT finished it. No distortion of lower symmetry was looked for, except any that an order of spins or orbitals brings, so the crystal may be unstable against one.", "The hull is built from a list of measured and predicted phases of these elements, in the same method. Most of those were relaxed by a learned potential and then loosely by DFT, which in a few left the potential's cell as it was.", "In our tests the cohesive energies of 22 transition metals missed by 0.4 eV per atom on average, and a compound carries its elements' errors in proportion.", "The states at the Fermi level are averaged over about 0.1 eV.", "A label such as Ti1 counts that element's sites, in the structure's order.", "The formation energy is relative to ω-Ti (lower in r²SCAN than its usual form), antiferromagnetic δ-Mn (lower in r²SCAN than its usual form) and fcc Rh.", "Our list of phases has no other structure of this formula, so none was compared."], "structure": {"cell": {"a": 2.987, "c": 12.782}, "sites": [["Ti", "2g", 0, 0, 0.1118], ["Ti", "2g", 0, 0, 0.3697], ["Mn", "1c", 0.5, 0.5, 0], ["Rh", "1d", 0.5, 0.5, 0.5], ["Rh", "2h", 0.5, 0.5, 0.2413]], "relaxed_in": "r²SCAN", "before_relaxation": {"source": "a calculated one from the Alexandria database", "space_group": "P4/mmm", "cell": {"a": 2.995, "c": 12.922}, "sites": [["Ti", "2g", 0, 0, 0.1112], ["Ti", "2g", 0, 0, 0.3694], ["Mn", "1c", 0.5, 0.5, 0], ["Rh", "1d", 0.5, 0.5, 0.5], ["Rh", "2h", 0.5, 0.5, 0.2408]]}}, "values": {"formation_energy_eV_per_atom": -0.671, "energy_above_hull_meV_per_atom": 28, "cohesive_energy_eV_per_atom": 5.46, "band_gap_eV": 0.0, "states_at_fermi_level_per_eV_per_atom": 0.84, "unenhanced_sommerfeld_coefficient_mJ_per_K2_per_mol_of_atoms": 1.98, "density_g_per_cm3": 8.09, "volume_Å3_per_atom": 14.25, "magnetic_order": "none", "dimensions_of_bonding": 3, "is_polar": false, "nearest_neighbours_Å": {"Ti–Mn": 2.55, "Ti–Rh": 2.67}, "neighbours": {"Ti1": "4 Mn at 2.55 Å, 4 Rh at 2.68 Å and 6 Ti (1 at 2.86, 4 at 2.99 and 1 at 3.30 Å)", "Ti2": "8 Rh (4 at 2.67 and 4 at 2.69 Å) and 6 Ti (4 at 2.99, 1 at 3.30 and 1 at 3.33 Å)", "Mn": "8 Ti at 2.55 Å, 4 Mn at 2.99 Å and 2 Rh at 3.08 Å", "Rh1": "8 Ti at 2.69 Å and 4 Rh at 2.99 Å", "Rh2": "8 Ti (4 at 2.67 and 4 at 2.68 Å), 4 Rh at 2.99 Å and 1 Mn at 3.08 Å"}, "lowest_mixture_of_other_formulas": [{"formula": "TiRh", "space_group": "Cmcm", "share_of_atoms": 0.5, "formation_energy_eV_per_atom": -0.814, "structure_is_by_analogy": true}, {"formula": "Ti2MnRh", "space_group": "P4/mmm", "share_of_atoms": 0.5, "formation_energy_eV_per_atom": -0.583, "structure_is_from": "OQMD"}], "energy_above_that_mixture_meV_per_atom": 28}, "notes_on_the_results": {"notes": ["No lower state came from starting with parallel or opposed spins."]}, "run_times": {"relaxation_and_ground_state": ["The learned potential PET-OMat, first guess at the structure, which DFT may not use (8 atoms): 16 s on 4 vCPUs (AMD EPYC).", "r²SCAN single point, 16 runs: from 7 s (8 atoms, 288 k-points, light settings) to 32 s (16 atoms, 144 k-points, spin-polarised, light settings) on 4 vCPUs (AMD EPYC), summing to 4.9 min.", "r²SCAN single point, 3 runs (spin-polarised, light settings): from 12 s (16 atoms, 144 k-points) to 34 s (32 atoms, 72 k-points) on 16 vCPUs (AMD EPYC), summing to 63 s.", "r²SCAN relaxation (8 atoms, 324 k-points, 6 steps): 17 s on 4 vCPUs (AMD EPYC).", "r²SCAN relaxation, 3 runs (8 atoms): from 12 s (864 k-points, 5 steps) to 28 s (288 k-points, spin-polarised, 12 steps) on 16 vCPUs (AMD EPYC), summing to 53 s.", "r²SCAN single point, 3 runs (spin-polarised, light settings): from 43 s (8 atoms, 256 k-points) to 1.9 min (16 atoms, 128 k-points) on 4 vCPUs (AMD EPYC), summing to 3.6 min.", "r²SCAN single point, 2 runs (16 atoms, 128 k-points, spin-polarised, light settings): 25 s to 6.3 min each on 16 vCPUs (AMD EPYC).", "r²SCAN single point with band energies (8 atoms, 507 k-points, bands at 207 k-points): 10 s on 16 vCPUs (AMD EPYC).", "Together these used 3.0 vCPU-hours."]}}